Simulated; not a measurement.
{"film": "amorphous In–Ga–Zn oxide (In:Ga:Zn = 10:1:1)", "defect": "one N in place of an O", "series": "N atoms in place of O in amorphous In–Ga–Zn oxide (In:Ga:Zn = 10:1:1), from site to site", "method": "Plane-wave PAW DFT in our DFT code, at the one k-point (¼, ¼, ¼) and at the film's own fixed lattice. r²SCAN found the structures, with the middle of a smooth cutoff at 330 eV in the searches and then at 540 eV. HSE06, DD-PBE0 and HISS are single points at those structures, at 510 eV. DD-PBE0 has 1/ε∞ = 0.25 of exact exchange, by the film's calculated ε∞, and HISS is a double range-separated hybrid. An even number of electrons was relaxed without spin, and then tested for a lower magnetic state in r²SCAN, but not in the hybrids. \"HSE06, relaxed\" is no single point, but has each structure converged again in HSE06. At each charge DFT relaxed starting structures about the site. Where a first round of those gave a form of the wanted sort, with an even number of electrons, a learned potential proposed more. The lowest form of that sort was taken, which needn't be the lowest in the cell. Where hops were searched, it then settled, step by step, into any lower minimum that it reaches with its charge kept, either over less than 0.2 eV or, if that minimum is no hop away, by a way no higher than its lowest hop. The film wasn't annealed about it. At −1 it's the ion N³⁻ at the chosen O's site, or within 2.5 Å of it. At 0 that N has one hole, and at +1 it's bonded to a neighbouring O, wherever the two then lie. A lone N with two holes, or one that is bonded to several O, wasn't searched. A single hole counts as trapped if two atoms have at least 0.45 of its spin in r²SCAN, by Hirshfeld's moments. r²SCAN tends to spread a hole, and to distort the film too little about it. It may find none where a hybrid would, and the hybrids' single points may bind one too weakly. That, or a missed form, would make the correlation energy U too low. A formation energy has the Fermi level at the same method's conduction edge, counts N from ½N₂ and O from ½O₂ at rest, and has Kumagai and Oba's correction for a charge's images. A level (q/q′) is the Fermi level at which those charges' lowest forms tie. Unless they say otherwise, levels are counted from the same method's conduction edge in the perfect cell, with its atoms at rest, so a positive one is in the band. The valence edge is that cell's highest filled level, and a level under it means that the holes would rather be in the band. Two charges' forms may lie at different places, and what is calculated from both then includes the energy of that move. The edges are from a 2×2×2 mesh through Γ. Electrons that spread over more than a quarter of the atoms are the band's, and give no value. Atoms' charges and spins, lengths and harmonic wavenumbers are r²SCAN's, the last with all but the defect's own atoms held. A free energy adds the ideal gases, those atoms' modes and an O₂'s spin states, less the chosen O's three modes for each O of the film that those atoms include or replace, and no other change in the film's vibrations or edges. To see whether the glass itself had relaxed, each of r²SCAN's forms was undone and relaxed, which can miss a gain. A form one hop away wasn't, and may include one. It's the end of a hop that was recorded, and others may end lower. In, Ga and Zn count as bonded to O, F or N within 2.65, 2.35 and 2.5 Å, and to Cl within 0.35 more. Two anions are bonded within 2.1 Å, or 2.3 with Cl. A metal's count of O leaves out an added O₂. Its bond to O is broken or made if it passes that length by 0.15 Å on both sides. Coordinates are in Å from the middle of the defect's anions, or from the O that has most of a lone hole, as are a form's distances to the chosen site and to other forms. The film's change leaves out any atom that is added or taken out, with its bonds.", "film's_making": "The film is modelled by 7 cubic, periodic and stoichiometric cells of 177 atoms, with no surface and no hydrogen of their own. A learned potential cooled each from a melt, at 30 K/ps from 1,900 to 700 K, at no pressure. Most compositions were cooled more slowly, but those like this one then tend to crystallise. 1 more of this film's cells was dropped for beginning to crystallise. r²SCAN relaxed the cells to zero pressure, though a cube keeps a shear stress of about 1 GPa, and aged them: it put a vacancy (neutral, and +2) or a proton at each O, or a hydride beside each metal atom, relaxed, undid that and relaxed again, and kept any form that was over 0.04 eV lower with no O–O or metal–metal bond. A wider search can still find lower ones. A sputtered or ALD film isn't made so, and its structure may differ.", "known_errors": "At 30 sites of ten such defects in three compositions, r²SCAN's search was repeated with up to twice the starts and other random shakes. Of their 55 forms, 51 kept their energy within 0.05 eV. The other four differed by 0.3 to 0.5 eV (20 to 35% of r²SCAN's mean gap), two each way, so a search can miss a lower form. In cells four times as large, relaxed again in r²SCAN at the lower cutoff and with no new search, 55 formation energies moved by 0.13 eV, and 39 levels by 0.12 (root mean squares; both about 9% of that gap). Those of charged added O, of two holes and of two trapped electrons moved by up to 0.5. At the same structures, 16 r²SCAN levels differed in VASP by 0.04 eV, and 47 formation energies by 0.08 (root mean squares; 3 and 6% of that gap). From each method's conduction edge, 27 two-electron levels of added O, and of N, F or Cl in an O's place, lay on average 0.60 eV higher in r²SCAN than in the RPA with G₀W₀'s edge, and 0.42 higher in HSE06 (20 and 14% of G₀W₀'s gap). DD-PBE0's and HISS's differed from the RPA's by 2 and 4% of it (root mean squares).", "lab_check": "No energy or level of this defect in an amorphous film was compared with a measurement, so those and their trends with composition are unchecked. In crystals, the enthalpies of making Zn₃N₂, GaN and InN from their metals' oxides and N₂, with O₂ given off, were compared with measured ones, at 298 K and with r²SCAN's harmonic modes. HSE06's were 8% too low (0.39 eV for each N; a root mean square), which misses our bar of 0.2 eV, DD-PBE0's 8%, r²SCAN's 6% and HISS's 3%. HSE06's changes between metals were off by 22% of the measured changes, within our bar of 50%. In crystalline ZnO, the (0/−1) level's depth under the conduction edge was compared with a measured optical threshold. HSE06's was 45% too shallow (0.95 eV), which misses our bar of 0.3 eV, r²SCAN's 72%, DD-PBE0's 30% and HISS's 27%, though a threshold can overstate a level's depth. There HSE06 puts most of the neutral form's hole on N, as is observed. The level's change between oxides is unchecked. HSE06's gap of amorphous InGaZnO₄ is 21% under measured ones, and DD-PBE0's and HISS's are 8 to 9% over.", "cell": {"atoms": "In60 Ga6 Zn6 O105", "side_Å": 13.35, "film's_density_g/cm³": 6.57}, "site": "cell 5, site 176 (In2Ga), an O that was chosen at random, apart from its cell's others", "that_O_in_the_perfect_film": {"its_metals_(and_how_many_O_each_has)": "Ga at 1.84 Å (4 O), In at 2.04 Å (5 O), In at 2.14 Å (6 O)", "Bader_charge_e": -1.32, "electron's_potential_energy_over_the_mean_at_O_eV": -0.19, "atoms_within_3.5_Å_of_it_xyz": "O 0.00 0.00 0.00; Ga 1.10 -0.52 -1.38; In -1.92 -0.39 0.59; In 1.32 1.23 1.16; O 2.56 0.15 -0.47; O -1.20 -2.21 1.48; O 0.70 -0.04 2.86; O 0.64 0.49 -2.90; O -2.70 1.45 -0.10; O -0.33 2.49 1.82; In 0.78 -2.06 2.20; O 0.83 -2.20 -2.11; In -1.52 3.11 0.09; O 2.50 -2.28 0.84"}, "cell's_gap_eV": {"r²SCAN": 0.99, "HSE06": 2.01, "DD-PBE0": 2.7, "HISS": 2.91, "HSE06, relaxed": 2.12}, "calculated_static_permittivity_in_the_correction": 14.6, "charges": [{"charge": "+1", "starting_structures": "33", "it_is": "N bonded to an O", "bonds": ["O–N at 1.504 Å"], "its_anions": [{"atom": "O", "its_metals_(and_how_many_O_each_has)": "In at 2.20 Å (5 O)", "Bader_charge_e": -0.83}, {"atom": "N", "its_metals_(and_how_many_O_each_has)": "Ga at 1.93 Å (3 O), In at 2.14 Å (4 O), In at 2.37 Å (5 O)", "Bader_charge_e": -0.89}], "from_the_chosen_site_Å": 1.31, "film's_change": {"furthest_move": "O by 1.23 Å", "move_over_0.5_Å": "1 O and 1 Ga", "bonds_broken": "2 In–O and 1 Ga–O", "bonds_made": "1 Ga–O"}, "atoms_within_3.5_Å_xyz": "O -0.07 0.19 -0.72; N 0.07 -0.19 0.72; Ga 1.53 -1.46 0.64; In -1.75 -0.45 1.82; In 0.16 -1.31 -2.32; In 1.32 1.17 2.21; O 2.75 -0.02 0.85; O 1.13 -2.55 -0.75; O -2.62 1.43 1.26; O -0.02 3.46 -0.14", "its_own_atoms'_wavenumbers_cm⁻¹": [746, 681, 447, 336, 277, 163], "highest_filled_Kohn–Sham_level,_where_it's_over_the_valence_edge_and_lies_at_the_defect,_from_the_conduction_edge_eV": {"r²SCAN": -0.63, "HSE06": -1.49, "DD-PBE0": -2.18, "HISS": -2.35, "HSE06, relaxed": -1.43}, "formation_energy_eV": {"r²SCAN": 5.19, "HSE06": 5.22, "DD-PBE0": 5.54, "HISS": 5.9, "HSE06, relaxed": 5.24}, "of_which_the_images'_correction_in_r²SCAN_eV": 0.08, "to_add_for_a_free_energy_eV": {"against": "1 bar of N₂ and 0.2 bar of O₂", "100 °C": -0.09}}, {"charge": "0", "starting_structures": "8, of which 1 shared their charge with a band, or had no bond to hold it", "its_anions": [{"atom": "N", "its_metals_(and_how_many_O_each_has)": "Ga at 1.90 Å (3 O), In at 2.06 Å (4 O), In at 2.19 Å (5 O)", "Bader_charge_e": -1.15, "spin": 0.79}], "atoms_with_at_least_0.1_of_the_hole's_spin": [{"atom": "N", "its_metals_(and_how_many_O_each_has)": "Ga at 1.90 Å (3 O), In at 2.06 Å (4 O), In at 2.19 Å (5 O)", "Bader_charge_e": -1.15, "spin": 0.79, "is_the_defect's_own_atom": true}], "from_the_chosen_site_Å": 0.15, "film's_change": {"furthest_move": "In by 0.47 Å", "bonds_broken": "1 In–O", "bonds_made": "1 In–O"}, "atoms_within_3.5_Å_xyz": "N 0.00 0.00 0.00; Ga 1.20 -0.63 -1.33; In -1.87 -0.54 0.69; In 1.37 1.17 1.25; O 2.65 0.03 -0.38; O 0.75 0.40 -2.84; O -1.12 -2.32 1.61; O 0.74 -0.13 2.95; O -0.28 2.41 1.94; O -2.80 1.41 0.22; O 0.93 -2.31 -2.03; In 0.85 -2.18 2.38; In -1.49 3.03 0.20", "formation_energy_eV": {"r²SCAN": 4.67, "HSE06": 4.7, "DD-PBE0": 4.71, "HISS": 4.77, "HSE06, relaxed": 4.7}}, {"charge": "−1", "starting_structures": "25", "it_is": "a nitride ion", "its_anions": [{"atom": "N", "its_metals_(and_how_many_O_each_has)": "Ga at 1.86 Å (3 O), In at 2.05 Å (4 O), In at 2.13 Å (5 O), In at 2.30 Å (4 O)", "Bader_charge_e": -1.54}], "from_the_chosen_site_Å": 0.55, "film's_change": {"furthest_move": "In by 0.59 Å", "move_over_0.5_Å": "1 In", "bonds_broken": "1 In–O", "bonds_made": "1 In–O"}, "atoms_within_3.5_Å_xyz": "N 0.00 0.00 0.00; Ga 0.90 -0.22 -1.61; In -2.03 -0.09 0.29; In 1.06 1.62 0.88; In 0.57 -1.53 1.62; O 2.47 0.48 -0.94; O 0.43 0.35 2.74; O -1.52 -1.97 1.32; O 2.39 -1.96 0.36; O 0.65 -1.88 -2.45; O 0.32 0.85 -3.10; O -0.57 2.88 1.51", "its_own_atoms'_wavenumbers_cm⁻¹": [775, 584, 392], "highest_filled_Kohn–Sham_level,_where_it's_over_the_valence_edge_and_lies_at_the_defect,_from_the_conduction_edge_eV": {"HSE06": -1.77, "DD-PBE0": -2.46, "HISS": -2.58, "HSE06, relaxed": -1.87}, "formation_energy_eV": {"r²SCAN": 4.27, "HSE06": 4.02, "DD-PBE0": 3.73, "HISS": 3.78, "HSE06, relaxed": 3.96}, "of_which_the_images'_correction_in_r²SCAN_eV": 0.08, "to_add_for_a_free_energy_eV": {"against": "1 bar of N₂ and 0.2 bar of O₂", "100 °C": -0.04}}], "between_the_charges'_forms_in_r²SCAN_Å": {"+1 and 0": 1.2, "+1 and −1": 1.7, "0 and −1": 0.7}, "levels_from_the_conduction_edge_eV": {"(+1/−1)": {"r²SCAN": -0.46, "HSE06": -0.6, "DD-PBE0": -0.91, "HISS": -1.06, "HSE06, relaxed": -0.64}, "(+1/0)": {"r²SCAN": -0.52, "HSE06": -0.52, "DD-PBE0": -0.84, "HISS": -1.13, "HSE06, relaxed": -0.54}, "(0/−1)": {"r²SCAN": -0.4, "HSE06": -0.68, "DD-PBE0": -0.98, "HISS": -0.99, "HSE06, relaxed": -0.73}}, "those_levels_over_the_valence_edge_eV": {"(+1/−1)": {"r²SCAN": 0.53, "HSE06": 1.41, "DD-PBE0": 1.79, "HISS": 1.85, "HSE06, relaxed": 1.48}, "(+1/0)": {"r²SCAN": 0.47, "HSE06": 1.49, "DD-PBE0": 1.86, "HISS": 1.78, "HSE06, relaxed": 1.57}, "(0/−1)": {"r²SCAN": 0.6, "HSE06": 1.33, "DD-PBE0": 1.72, "HISS": 1.92, "HSE06, relaxed": 1.38}}, "correlation_energy_U,_the_second_electron's_level_less_the_first's_eV": {"r²SCAN": 0.13, "HSE06": -0.16, "DD-PBE0": -0.14, "HISS": 0.14, "HSE06, relaxed": -0.19}, "stablest_of_these_charges_at_the_conduction_edge,_before_any_hop": {"r²SCAN": "−1", "HSE06": "−1", "DD-PBE0": "−1", "HISS": "−1", "HSE06, relaxed": "−1"}, "those_methods_agree_on_it": true, "formation_energy_of_this_site's_bare_vacancy,_before_any_settling_elsewhere,_by_charge_eV": {"+2": {"r²SCAN": 2.85, "HSE06": 2.9, "DD-PBE0": 3.52, "HISS": 3.98, "HSE06, relaxed": 2.96}, "0": {"r²SCAN": 3.25, "HSE06": 3.02, "DD-PBE0": 3.03, "HISS": 3.4, "HSE06, relaxed": 3.03}}, "energy_of_filling_it_from_½N₂,_with_electrons_at_the_conduction_edge_eV": {"from charge 0 to −1": {"r²SCAN": 1.02, "HSE06": 1.0, "DD-PBE0": 0.7, "HISS": 0.39, "HSE06, relaxed": 0.94}, "from charge +2 to −1": {"r²SCAN": 1.42, "HSE06": 1.12, "DD-PBE0": 0.21, "HISS": -0.19, "HSE06, relaxed": 1.0}}, "note_on_the_runs": "A run of rough relaxations has up to four, with the time of all and the steps of the longest.", "run_times": ["rough r²SCAN relaxations of a search, in our DFT code, 33 runs (177 atoms): 85 to 1,092 s each on 4 vCPUs (AMD EPYC, Intel Xeon).", "relaxations with a learned potential, and not DFT, 2 runs (177 atoms): 6 s each on one shared H100.", "r²SCAN relaxation and single point, in our DFT code, 5 runs (177 atoms): 185 to 469 s each on 8 vCPUs (AMD EPYC, AMD EPYC 9755, Intel Xeon).", "single points in HSE06, DD-PBE0, HISS, with the search for lower states, in our DFT code, 3 runs (177 atoms): 42 to 114 s each on one H100.", "HSE06 relaxation and single point, in our DFT code, 3 runs (177 atoms): 24 to 62 s each on one H100.", "r²SCAN force constants by finite differences, in our DFT code, 3 runs (177 atoms): 199 to 580 s each on 8 vCPUs (AMD EPYC, AMD EPYC 9755).", "the molecule N₂ in each method, with its modes, in our DFT code (2 atoms): 176 s on 8 vCPUs (AMD EPYC 9755).", "the molecule O₂ in each method, in our DFT code (2 atoms): 82 s on one H200.", "rough r²SCAN relaxations of a search, in our DFT code (177 atoms): 34 s on 8 vCPUs (AMD EPYC).", "r²SCAN relaxation and single point, in our DFT code (177 atoms): 12 s on one H200.", "single points in HSE06, DD-PBE0, HISS, with the search for lower states, in our DFT code (177 atoms): 42 s on one H200.", "HSE06 relaxation and single point, in our DFT code (177 atoms): 22 s on one H200.", "single points in r²SCAN, HSE06, DD-PBE0, HISS, with the search for lower states, in our DFT code (177 atoms): 136 s on one H200.", "single points in HSE06, with the search for lower states, in our DFT code (177 atoms): 42 s on one H200."]}